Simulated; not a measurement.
{"material": "amorphous SiO₂/largely crystalline HfO₂ with an oxide layer of 75% Dy and 25% Rb", "family": "dipole layers between amorphous silica and largely crystalline hafnia", "design": {"dopant": "Rb", "codopant": "Dy", "share": 75}, "added_cations_1e14_per_cm2": {"Dy": 5.44, "Rb": 1.81}, "method": "Learned potentials made this structure. NEP89 quenched the two films, and PET-MAD relaxed them, and then, with every mass set to 25 u, melted the middle of the stack at 5000 K, held it at 3200 K for 4.5 ps, cooled it to 1400 K in 9 ps and then to 100 K, and relaxed it. r²SCAN in our DFT code at 500 eV (PAW, Γ point, dipole correction) then relaxed it for up to 12 steps, towards 0.12 eV/Å. Atoms tagged 0 stayed where the potentials put them, and those tagged 2 moved as one body. The undoped stacks' and crystalline oxides' values were calculated beforehand in our DFT code, with the same PAW files. A threshold shift is the vacuum step of a blank, which is the same stack with a layer of HfO₂, less this stack's. The learned potential is poor for open 4f shells, so it melted Y in place of Dy, and only the DFT relaxation tells the two apart. There Dy is trivalent, with its 4f electrons held in the core, so their levels are left out of the gap.", "check_against_measurements": "This method missed its check: for six elements, differences between mean shifts were 0.32 V off, where 0.25 was allowed and predicting no change gives 0.44. That supports a large change's direction, and not its size. The other quantities are unchecked. Measured with Dy alone, in other stacks: about −0.25 V from a 1 nm cap, of which an unknown share reached the interface (Van Elshocht et al., Journal of Vacuum Science and Technology B 27, 209, 2009). No measured shift was compared for Rb.", "limits": "There is no silicon channel, gate metal or fixed charge, and the layer was put at the interface by hand. The potentials have no explicit long-range electrostatics. PET-MAD's energies favour large dipoles more than r²SCAN's do, so it probably exaggerates differences between layers. The slab's free faces can set its gap. The melt's height is fixed by an assumed volume for each oxide, which the added thickness mostly repeats.", "note": "This is one small glass. Its step scatters from glass to glass by 0.6 to 1.2 V, depending on the layer, so only the mean of many is a prediction. A state's shares are as our DFT code divides it among the atoms, and another division would give other shares.", "caution": "Some of these results are doubtful; see the notes after them.", "zero_of_the_shifts": "The blank only adds HfO₂ to HfO₂, which should shift nothing, yet its vacuum step lies 0.26 ± 0.05 V from that of the stack with no layer, for an unknown cause. So the zero of these shifts is unsure by about that much, and those from the blank were mostly more negative than the measured ones.", "threshold_shift_of_all_cells_V": {"mean": -0.789, "standard_error": 0.092, "cells": 127, "mean_from_the_stack_with_no_layer": -0.521}, "r2SCAN": {"vacuum_step_hafnia_less_silica_eV": -0.759, "slab_gap_eV": 4.219, "highest_filled_state_shares": {"Si": 0.0, "O": 0.93, "Hf": 0.05, "Rb": 0.01, "Dy": 0.02}, "lowest_empty_state_shares": {"Si": 0.0, "O": 0.4, "Hf": 0.58, "Rb": 0.0, "Dy": 0.01}, "threshold_shift_V": -0.769, "largest_force_left_eV_per_angstrom": 0.2, "dopants": {"Dy": {"effective_coordination_number": 4.82, "oxygen_bond_angstrom": 2.24, "share_of_its_oxygens_on_Si": 0.61, "share_of_its_oxygens_on_Hf": 0.43}, "Rb": {"effective_coordination_number": 6.33, "oxygen_bond_angstrom": 2.93, "share_of_its_oxygens_on_Si": 0.77, "share_of_its_oxygens_on_Hf": 0.31}}, "Si_O_Si_bridges": 42, "oxygens_on_one_Si": 12, "O_O_bonds": 0}, "structure_from_the_learned_potentials": {"cell_angstrom": [10.5, 10.5, 29.0], "elements": "Si O O O O O O O O O Si O Si O O Si Si Si O O O O Si O O O O O Si O O Si O O O Si Si O O O O O O O O Si O Si O O Si Si Si O Si Si Si Si O O Si O O Si O O O Si O O Si O O O Hf Hf Hf O O Hf Hf O O O O Hf O O O Hf O O Hf O O O Hf O O Hf Hf Hf O Hf O O O O Hf O Hf O O O Hf Hf O O O O Hf O Hf O Hf O O O O Hf O O O O O O O Hf O O O O Hf Hf O Rb Dy O O O Dy Dy O O Dy Dy Rb O O Dy O O", "tags": "101111111000101100001001001001001111110001001000101111111000110011000111211211111111222211121212121221211221222221112122212122121222112111211222111111111111111111", "positions_angstrom": [[6.393, 4.788, 11.947], [1.604, 3.578, 8.464], [9.06, 1.478, 9.585], [0.485, 2.551, 10.655], [7.71, 5.744, 11.963], [8.026, 9.666, 9.631], [6.889, 0.562, 11.633], [5.572, 5.022, 10.537], [5.452, 9.324, 10.388], [5.848, 6.997, 8.827], [1.526, 3.075, 6.931], [8.261, 9.441, 5.2], [6.299, 1.759, 12.572], [1.726, 1.472, 6.866], [9.797, 7.522, 11.99], [10.182, 4.253, 15.653], [8.939, 3.014, 5.846], [4.393, 4.19, 6.873], [9.164, 0.213, 7.323], [5.529, 4.785, 5.815], [4.172, 1.101, 10.12], [5.599, 0.946, 6.029], [9.341, 0.075, 5.706], [10.135, 5.74, 16.434], [7.541, 5.536, 7.385], [2.897, 3.779, 6.268], [4.627, 1.757, 12.586], [0.413, 10.182, 5.444], [8.28, 0.438, 8.644], [1.987, 7.236, 12.066], [4.138, 5.215, 8.106], [7.196, 8.347, 5.832], [1.34, 5.127, 10.522], [7.336, 8.333, 11.731], [0.535, 10.274, 10.002], [10.225, 1.126, 10.667], [1.464, 9.173, 9.249], [5.476, 5.209, 13.228], [1.435, 9.415, 7.684], [3.192, 10.084, 5.796], [8.231, 4.339, 5.143], [9.899, 0.542, 12.111], [5.116, 2.912, 7.569], [6.744, 0.899, 8.359], [8.32, 6.85, 9.67], [7.1, 5.345, 5.825], [7.702, 2.66, 6.87], [7.386, 6.855, 8.328], [2.93, 9.304, 9.908], [7.171, 6.848, 5.145], [1.598, 3.575, 10.109], [4.79, 5.916, 9.42], [3.4, 1.601, 11.476], [6.79, 3.212, 12.032], [4.294, 10.101, 9.596], [8.405, 7.103, 11.328], [6.974, 9.645, 10.862], [1.708, 10.411, 6.427], [7.702, 8.119, 7.362], [9.097, 1.572, 5.055], [4.687, 5.115, 14.698], [2.434, 1.23, 15.188], [4.488, 10.1, 8.025], [6.295, 1.896, 7.167], [1.088, 7.642, 9.624], [2.374, 0.536, 12.061], [5.653, 8.899, 5.85], [4.717, 10.113, 6.416], [10.487, 3.394, 6.357], [2.915, 3.084, 10.942], [1.964, 6.622, 10.58], [3.535, 6.608, 10.143], [4.637, 5.973, 23.945], [1.13, 5.983, 20.254], [5.04, 6.017, 18.616], [6.076, 9.476, 22.418], [10.295, 2.469, 18.548], [4.464, 9.806, 16.371], [0.063, 2.882, 16.495], [7.691, 0.703, 19.788], [2.514, 7.794, 19.755], [3.621, 2.415, 19.868], [6.492, 4.308, 18.22], [6.312, 5.974, 20.25], [2.195, 5.975, 23.894], [0.825, 2.475, 22.413], [9.887, 9.474, 23.945], [4.961, 0.726, 22.127], [3.635, 6.025, 20.103], [5.165, 2.649, 18.566], [6.294, 9.383, 20.197], [10.21, 7.725, 22.13], [5.173, 9.347, 18.178], [4.962, 7.724, 22.132], [1.24, 4.248, 18.296], [10.211, 4.226, 22.129], [10.244, 9.395, 18.432], [2.195, 2.475, 23.886], [9.112, 7.644, 18.224], [8.741, 4.223, 23.522], [6.078, 2.474, 22.423], [7.794, 4.23, 19.878], [9.887, 5.974, 23.945], [7.716, 7.738, 19.807], [9.157, 0.768, 18.295], [4.961, 4.223, 22.131], [2.237, 0.722, 21.931], [9.092, 4.275, 18.249], [0.826, 5.975, 22.419], [2.195, 9.478, 23.892], [3.489, 4.222, 23.519], [7.446, 2.477, 23.901], [7.489, 4.22, 21.938], [8.849, 2.488, 20.05], [2.517, 4.278, 19.828], [10.376, 6.005, 18.571], [7.489, 0.73, 21.938], [3.902, 4.361, 18.21], [7.488, 7.724, 21.937], [4.636, 9.474, 23.942], [3.489, 0.723, 23.517], [6.36, 2.537, 20.291], [6.075, 5.973, 22.421], [8.888, 5.983, 20.074], [3.49, 7.723, 23.52], [7.446, 9.478, 23.892], [6.207, 0.754, 18.344], [2.239, 4.226, 21.933], [1.124, 9.515, 20.217], [8.74, 7.724, 23.521], [9.889, 2.473, 23.942], [10.21, 0.724, 22.127], [8.799, 9.46, 19.996], [3.417, 6.12, 14.605], [4.636, 2.472, 23.945], [4.177, 3.6, 14.974], [3.599, 9.741, 19.431], [2.361, 0.781, 19.849], [7.446, 5.976, 23.894], [4.15, 1.965, 17.081], [0.017, 9.628, 16.557], [2.238, 7.724, 21.936], [0.826, 9.475, 22.417], [8.741, 0.724, 23.522], [1.525, 8.684, 14.295], [4.649, 8.057, 12.917], [2.371, 3.13, 16.262], [1.172, 7.715, 18.298], [6.598, 1.421, 14.102], [1.343, 0.951, 18.163], [7.72, 5.373, 16.552], [4.639, 1.3, 15.094], [1.062, 2.508, 20.27], [3.903, 7.631, 18.196], [0.856, 9.376, 12.341], [1.428, 6.513, 14.053], [9.168, 1.025, 14.9], [5.71, 5.644, 15.866], [8.656, 4.106, 15.148], [2.067, 9.836, 16.056], [6.443, 7.613, 18.146], [0.977, 4.399, 14.689]]}, "structure_after_r2SCAN": {"cell_angstrom": [10.5, 10.5, 29.0], "elements": "Si O O O O O O O O O Si O Si O O Si Si Si O O O O Si O O O O O Si O O Si O O O Si Si O O O O O O O O Si O Si O O Si Si Si O Si Si Si Si O O Si O O Si O O O Si O O Si O O O Hf Hf Hf O O Hf Hf O O O O Hf O O O Hf O O Hf O O O Hf O O Hf Hf Hf O Hf O O O O Hf O Hf O O O Hf Hf O O O O Hf O Hf O Hf O O O O Hf O O O O O O O Hf O O O O Hf Hf O Rb Dy O O O Dy Dy O O Dy Dy Rb O O Dy O O", "tags": "101111111000101100001001001001001111110001001000101111111000110011000111211211111111222211121212121221211221222221112122212122121222112111211222111111111111111111", "positions_angstrom": [[6.178, 4.835, 11.978], [1.604, 3.578, 8.464], [9.029, 1.559, 9.518], [0.424, 2.673, 10.651], [7.463, 5.815, 11.987], [8.025, 9.713, 9.678], [6.846, 0.616, 11.701], [5.397, 5.043, 10.552], [5.432, 9.382, 10.425], [5.848, 6.997, 8.827], [1.526, 3.075, 6.931], [8.261, 9.441, 5.2], [6.189, 1.833, 12.583], [1.726, 1.472, 6.866], [9.718, 7.275, 12.111], [9.634, 4.569, 15.201], [8.939, 3.014, 5.846], [4.393, 4.19, 6.873], [9.164, 0.213, 7.323], [5.529, 4.785, 5.815], [4.151, 1.165, 10.049], [5.599, 0.946, 6.029], [9.341, 0.075, 5.706], [9.743, 6.098, 15.902], [7.541, 5.536, 7.385], [2.897, 3.779, 6.268], [4.528, 1.85, 12.519], [0.413, 10.182, 5.444], [8.28, 0.438, 8.644], [1.928, 7.459, 11.942], [4.138, 5.215, 8.106], [7.196, 8.347, 5.832], [1.302, 5.239, 10.486], [7.377, 8.405, 11.766], [0.524, 10.418, 9.914], [10.192, 1.236, 10.598], [1.428, 9.254, 9.244], [5.198, 5.235, 13.221], [1.435, 9.415, 7.684], [3.192, 10.084, 5.796], [8.231, 4.339, 5.143], [9.842, 0.597, 12.009], [5.116, 2.912, 7.569], [6.744, 0.899, 8.359], [8.287, 6.854, 9.701], [7.1, 5.345, 5.825], [7.702, 2.66, 6.87], [7.386, 6.855, 8.328], [2.888, 9.382, 9.922], [7.171, 6.848, 5.145], [1.545, 3.681, 10.092], [4.733, 5.966, 9.403], [3.367, 1.717, 11.368], [6.666, 3.282, 12.033], [4.278, 10.136, 9.596], [8.312, 7.07, 11.367], [6.957, 9.705, 10.906], [1.708, 10.411, 6.427], [7.702, 8.119, 7.362], [9.097, 1.572, 5.055], [4.219, 5.245, 14.581], [2.092, 1.263, 14.854], [4.488, 10.1, 8.025], [6.295, 1.896, 7.167], [0.981, 7.739, 9.577], [2.326, 0.675, 11.951], [5.653, 8.899, 5.85], [4.717, 10.113, 6.416], [10.487, 3.394, 6.357], [2.883, 3.194, 10.877], [1.913, 6.748, 10.508], [3.458, 6.725, 10.011], [4.088, 6.46, 23.474], [0.6, 6.474, 19.797], [4.505, 6.454, 18.033], [5.526, 9.964, 21.947], [9.768, 2.955, 18.151], [4.208, 10.032, 15.912], [-0.546, 3.239, 16.107], [7.21, 1.161, 19.338], [2.009, 8.251, 19.292], [3.128, 2.928, 19.56], [5.984, 4.72, 17.761], [5.769, 6.43, 19.746], [1.646, 6.462, 23.423], [0.276, 2.963, 21.942], [9.338, 9.962, 23.474], [4.412, 1.213, 21.656], [3.106, 6.499, 19.566], [4.616, 3.079, 18.16], [5.751, 9.858, 19.743], [9.66, 8.213, 21.659], [4.728, 9.8, 17.818], [4.413, 8.211, 21.66], [0.685, 4.709, 17.88], [9.662, 4.713, 21.658], [9.71, 9.773, 18.031], [1.646, 2.963, 23.415], [8.578, 8.038, 17.706], [8.192, 4.711, 23.051], [5.529, 2.962, 21.952], [7.24, 4.708, 19.418], [9.338, 6.462, 23.474], [7.191, 8.144, 19.352], [8.739, 1.182, 17.931], [4.412, 4.711, 21.66], [1.687, 1.21, 21.46], [8.552, 4.781, 17.786], [0.277, 6.463, 21.948], [1.646, 9.966, 23.42], [2.94, 4.71, 23.048], [6.897, 2.965, 23.43], [6.94, 4.708, 21.467], [8.298, 2.975, 19.606], [1.997, 4.748, 19.38], [9.895, 6.429, 18.103], [6.939, 1.218, 21.467], [3.385, 4.733, 17.783], [6.939, 8.212, 21.466], [4.087, 9.961, 23.471], [2.94, 1.21, 23.046], [5.815, 2.987, 19.826], [5.526, 6.461, 21.95], [8.381, 6.442, 19.625], [2.941, 8.211, 23.049], [6.896, 9.966, 23.42], [5.805, 1.204, 17.851], [1.69, 4.714, 21.461], [0.585, 10.029, 19.692], [8.191, 8.212, 23.05], [9.34, 2.961, 23.471], [9.66, 1.212, 21.656], [8.245, 9.864, 19.559], [2.88, 6.064, 14.288], [4.087, 2.96, 23.474], [3.881, 3.723, 15.035], [3.053, 10.179, 18.966], [1.902, 1.315, 19.347], [6.897, 6.463, 23.422], [3.475, 1.989, 17.023], [-0.267, 10.125, 16.241], [1.689, 8.212, 21.465], [0.277, 9.962, 21.946], [8.192, 1.212, 23.05], [1.278, 8.735, 14.196], [4.46, 8.212, 13.156], [1.762, 3.093, 15.91], [0.683, 8.139, 17.822], [6.372, 1.554, 14.135], [0.919, 1.708, 17.686], [7.253, 5.847, 16.177], [4.324, 1.492, 14.978], [0.532, 2.987, 19.847], [3.366, 8.113, 17.681], [0.922, 9.59, 12.289], [0.869, 6.603, 13.699], [8.969, 1.216, 14.546], [5.086, 6.086, 15.722], [8.071, 4.534, 14.782], [1.806, 9.864, 15.885], [5.931, 8.075, 17.701], [0.383, 4.492, 14.184]]}, "notes_on_the_results": {"known_limit": "Where our DFT code holds a lanthanide's 4f shell in the core, it uses pslibrary's PAW files with an added f projector. That projector was set by agreement with VASP, so a repeat in VASP isn't wholly independent. "}, "run_times": ["melt and quench of 2 cells with the learned potential PET-MAD, 64 runs (162 atoms): 2,013 to 7,165 s each on 4 vCPUs (AMD EPYC, Intel Xeon).", "r²SCAN relaxation in our DFT code, 127 runs (162 atoms): 134 to 1,082 s each on 16 vCPUs (AMD EPYC, Intel Xeon).", "HSE06 single point in our DFT code, 4 runs (162 atoms): 441 to 840 s each on 16 vCPUs (AMD EPYC, Intel Xeon)."]}